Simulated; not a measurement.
{"formula": "LaGaBr4", "space_group": "C2/m", "property": "spin–orbit splittings at the band edges", "method": {"name": "r²SCAN with spin–orbit coupling", "program": "dft", "known_error": "In our tests on 11 semiconductors with no atom heavier than tellurium, r²SCAN's split-off energies were typically 5% under the measured ones (in Carrier and Wei, arXiv:cond-mat/0403409), while its gaps are usually too narrow, and its spin splittings have had only one test against measurement (Sakano et al., arXiv:1205.3005)."}, "notes": ["The bands, and so the gap, were made self-consistent with spin–orbit coupling, with no atom moved.", "The crystal has an inversion, which with time reversal keeps every level twofold, so no band's spins are split.", "Coordinates of k are in the reciprocal axes of the conventional cell.", "The remaining notes are on the crystal's structure and ground state.", "The gap of a halide in r²SCAN+rVV10 is typically 25 to 35% too narrow, by our tests."], "structure": {"cell": {"a": 12.182, "b": 4.52, "c": 7.889, "beta": 102.74}, "sites": [["La", "2a", 0, 0, 0], ["Ga", "2d", 0, 0.5, 0.5], ["Br", "4i", 0.127, 0, 0.3552], ["Br", "4i", 0.37, 0, 0.1081]], "relaxed_in": "r²SCAN+rVV10", "starting_structure": "a calculated one from the Alexandria database"}, "values": {"r²SCAN_gap_without_the_coupling_eV": 2.78, "r²SCAN_gap_with_the_coupling_eV": 2.77, "valence_top_at": "near k = (0.08, 0.42, 0)", "conduction_bottom_at": "zone-boundary point k = (1, 0, 0)", "valence_spin_splitting_meV": 0, "valence_spin_splitting_coefficient_α_eV_Å": 0, "conduction_spin_splitting_meV": 0, "conduction_spin_splitting_coefficient_α_eV_Å": 0}, "ground_state": {"method": "r²SCAN+rVV10", "program": "dft", "energy_above_hull_meV_per_atom": 144, "magnetic_order": "none"}, "notes_on_the_results": {"notes": ["Without the coupling, neither edge is a threefold level that lies clear of the other bands, so no split-off energy is given."]}, "run_times": {"this_property": ["r²SCAN single point, 2 runs (6 atoms): 5 s (50 k-points) and 12 s (192 k-points) on 4 vCPUs (Intel Xeon).", "r²SCAN single point with band energies, 2 runs (6 atoms, 50 k-points): 7 s (bands at 36 k-points) and 15 s (bands at 105 k-points) on 4 vCPUs (Intel Xeon).", "r²SCAN+SOC single point with band energies (6 atoms, 50 k-points, with a search for the band edges over many further k-points): 6 s on 16 vCPUs (Intel Xeon).", "Together these used 4.2 vCPU-minutes."]}}